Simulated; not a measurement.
{"formula": "CaB3O3(OH)5·4H2O", "space_group": "P2_1/c", "property": "the elastic constants, and the bulk, shear and Young's moduli", "method": {"name": "small strains, starting from the crystal as relaxed in revTPSS", "program": "VASP 6.6.1", "run_in": "revTPSS", "as_run": ["VASP strained the relaxed crystal, in revTPSS."], "in_general": "The cell is strained slightly along each independent direction, its atoms are relaxed, and the elastic constants are read from the stresses, in the ground state's own method and magnetic order. The moduli are Hill's means for a dense polycrystal at 0 K. They say how a perfect crystal gives at first, and nothing of when it yields or breaks. Our DFT code, VASP or ABINIT gives the forces and stresses, and our own scripts fit the constants to them. Outside our DFT code they also relax the atoms, and they correct VASP's stress for its cutoff.", "caveats": ["The moduli of chains, molecules or separate atoms can depend strongly on how dispersion forces are treated. In our tests on seven such crystals, rVV10 multiplied r²SCAN's bulk modulus by 1.0 to 2.1, most in a noble gas and least in those with hydrogen bonds."]}, "notes": ["VASP strained the relaxed crystal, in revTPSS.", "The moduli of chains, molecules or separate atoms can depend strongly on how dispersion forces are treated. In our tests on seven such crystals, rVV10 multiplied r²SCAN's bulk modulus by 1.0 to 2.1, most in a noble gas and least in those with hydrogen bonds."], "values": {"bulk_modulus_in_GPa": 24, "shear_modulus_in_GPa": 16, "Young's_modulus_in_GPa": 38}, "structure": {"cell": {"a": 8.346, "b": 12.267, "c": 10.7, "beta": 113.43}, "sites": [["Ca", "4e", 0.1659, 0.126, 0.0349], ["H", "4e", 0.0219, 0.7071, 0.7744], ["H", "4e", 0.1664, 0.7402, 0.0077], ["H", "4e", 0.2172, -0.0309, 0.4455], ["H", "4e", 0.1835, 0.1286, 0.5882], ["H", "4e", 0.3025, 0.09, 0.3233], ["H", "4e", 0.3178, 0.6074, 0.6311], ["H", "4e", 0.3316, 0.6151, 0.8274], ["H", "4e", 0.3694, 0.171, 0.6044], ["H", "4e", 0.2909, 0.1153, 0.8298], ["H", "4e", 0.3505, 0.7404, 0.81], ["H", "4e", 0.356, 0.2144, 0.3286], ["H", "4e", 0.4159, 0.6179, 0.1606], ["H", "4e", 0.5149, 0.6105, 0.5624], ["B", "4e", 0.0168, 0.5395, 0.7535], ["B", "4e", 0.17, 0.6072, 0.4211], ["B", "4e", 0.216, 0.5673, 0.2091], ["O", "4e", -0.0059, 0.6524, 0.7023], ["O", "4e", 0.0261, 0.5282, 0.3688], ["O", "4e", 0.1036, 0.0193, 0.6765], ["O", "4e", 0.0876, 0.7086, 0.4429], ["O", "4e", 0.1987, 0.5183, 0.8502], ["O", "4e", 0.2426, 0.1856, 0.5582], ["O", "4e", 0.2537, 0.628, 0.324], ["O", "4e", 0.2944, 0.5901, 0.1192], ["O", "4e", 0.305, 0.5639, 0.5502], ["O", "4e", 0.357, 0.145, 0.2828], ["O", "4e", 0.371, 0.1474, 0.9154], ["O", "4e", 0.4016, 0.6697, 0.8017]], "relaxed_in": "revTPSS", "starting_structure": "one from the Crystallography Open Database (Clark, Acta Crystallographica, 1959, doi:10.1107/S0365110X59000457), to which we added H by geometry"}, "notes_on_the_results": {"notes": ["Elastic constants in GPa (atoms relaxed under strains of about 1%, x along a and y in the plane of a and b): C₁₁ = 55.2, C₁₂ = 12.6, C₁₃ = 14.0, C₂₂ = 42.7, C₂₃ = 11.4, C₃₃ = 46.9, C₄₄ = 17.1, C₅₅ = 12.8, C₆₆ = 14.8, C₁₅ = 1.3, C₂₅ = −1.1, C₃₅ = −6.5, C₄₆ = −2.0.", "A polycrystal, by Hill's mean: bulk modulus 24.1 GPa, shear modulus 15.6 GPa, Young's modulus 38.5 GPa, Poisson's ratio 0.23."]}, "run_times": {"this_calculation": ["The learned potential PET-OMat, finite-difference Hessian to precondition DFT's relaxation, 9 runs (116 atoms): 50 s to 2.4 min each on 4 vCPUs, summing to 16 min.", "VASP, revTPSS relaxation in a fixed cell for the elastic constants, 9 runs (116 atoms, 20 k-points): from 34 min (2 steps) to 3.2 h (7 steps) on 32 vCPUs (AMD EPYC), summing to 14 h.", "Together these used 459 vCPU-hours."]}}